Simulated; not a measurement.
{"formula": "Ba3PbTa2O9", "space_group": "P-3m1", "property": "refractive index and optical absorption", "method": {"name": "r²SCAN with spin–orbit coupling, by independent particles, with the shift that would give HSE06's gap without the coupling, and without excitons, local fields or phonons", "program": "dft", "known_error": "In our tests it missed 15 measured gaps of compounds of Tl, Pb or Bi by 0.4 eV on average, mostly too low, and eight refractive indices were 4% too high."}, "notes": ["Each transition is smeared by 0.1 eV, which limits how well an onset is placed.", "The onsets share the error of HSE06's gap. In our tests on 25 oxides of early transition metals to which it gave 2 to 4 eV, HSE06 missed the measured gap, mostly an edge of absorption, by 0.4 eV on average, and was usually too wide.", "The remaining notes are on the crystal's structure and ground state.", "The gap in r²SCAN is typically 20 to 30% too narrow, by our tests.", "With spin–orbit coupling a gap in r²SCAN is usually too narrow, so it needn't be nearer the real one than the gap without."], "values": {"refractive_index_at_long_wavelengths": 2.12, "electronic_permittivity": 4.51, "refractive_index_at_589_nm": 2.19, "refractive_index_at_589_nm_by_polarisation": {"across c": 2.2, "along c": 2.17}, "birefringence_at_long_wavelengths": 0.023, "birefringence_at_589_nm": 0.031, "abbe_number": 23, "onset_of_direct_absorption_at_1_per_μm_eV": 3.83, "onset_above_band_gap_eV": 0.31, "onset_of_direct_absorption_at_10_per_μm_eV": 4.01, "direct_absorption_at_589_nm_per_μm": 0, "efficiency_of_an_ideal_solar_cell_0.5_μm_thick_by_direct_absorption_percent": 0.3}, "structure": {"cell": {"a": 5.935, "c": 7.794}, "sites": [["Ba", "1a", 0, 0, 0], ["Ba", "2d", "1/3", "2/3", 0.2984], ["Pb", "1b", 0, 0, 0.5], ["Ta", "2d", "1/3", "2/3", 0.8385], ["O", "3e", 0.5, 0, 0], ["O", "6i", 0.1763, 0.8237, 0.7101]], "relaxed_in": "r²SCAN", "starting_structure": "a calculated one from the Alexandria database"}, "ground_state": {"method": "r²SCAN", "program": "dft", "energy_above_hull_meV_per_atom": 50, "magnetic_order": "none"}, "notes_on_the_results": {"notes": ["Every transition is moved up by 0.78 eV, which without the coupling would make the least direct gap 3.78 eV, as in HSE06. The coupling narrows r²SCAN's least direct gap by 0.13 eV, to 2.86 eV, which the shift makes 3.65 eV. It narrows r²SCAN's band gap by 0.26 eV, and the same change turns the 3.78 eV in HSE06 into 3.51 eV.", "All polarisations reach 1 per μm together, at 3.83 eV.", "Up to 11 eV, the mean ε₂, smoothed by 0.1 eV, has peaks of 2.0 at 4.2 eV, 5.9 at 6.2 eV, 5.6 at 7.3 eV and 4.8 at 9.2 eV.", "Without the coupling, by the same functional and shift, absorption would reach 1 per μm at 4.09 eV, which is 0.31 eV above its band gap of 3.78 eV; the spread between polarisations would be 0.25 eV; the index at 589 nm would be 2.17; the Abbe number would be 25.1; a film's efficiency would be 0.1%."]}, "run_times": {"this_property": ["r²SCAN single point (15 atoms, 48 k-points): 8 s on 4 vCPUs (Intel Xeon).", "HSE06 single point with band energies (15 atoms, 48 k-points, bands at 5 k-points): 41 s on 16 vCPUs (Intel Xeon).", "r²SCAN+SOC single point with band energies (15 atoms, 48 k-points, with a search for the band edges over many further k-points): 21 s on 16 vCPUs (Intel Xeon).", "r²SCAN+SOC single point with independent-particle optics (15 atoms, 100 k-points, 6,400-point k-mesh for the optics, 274 bands): 17 min on 16 vCPUs (Intel Xeon).", "r²SCAN single point with independent-particle optics (15 atoms, 100 k-points, 6,400-point k-mesh for the optics, 137 bands): 1.7 min on 16 vCPUs (Intel Xeon).", "r²SCAN single point with independent-particle optics (15 atoms, 100 k-points, 137 bands, k·p interpolation between the k-points): 77 s on 4 vCPUs (Intel Xeon).", "Together these used 5.5 vCPU-hours."]}}